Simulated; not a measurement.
{"formula": "CsHoCdTe3", "space_group": "Cmcm", "property": "point defect", "of": {"defect": "N on Te's site", "site": ["Te", "8f", 0, 0.3758, 0.5442]}, "method": {"name": "HSE06 supercell at one k-point, with the atoms held where r²SCAN+rVV10 left them after a search in PBEsol, and corrected for its size", "program": "VASP 6.6.1, with our DFT code for the band gap and the permittivities, and pydefect 0.10.1 for the correction"}, "notes": ["Charges from +1 to −1 were calculated, in a supercell of 48 atoms whose images lie 10.7 Å apart. There, at one mean-value k-point, away from Γ, VASP relaxed twelve defect structures with PBEsol, and then, with r²SCAN+rVV10, the best at each charge that the defect held. A relaxation stops, often at its first step in the second functional, once it is predicted to gain under 4 meV more in the first or 8 meV in the second, and that gain is counted. One that runs out of steps may have up to 50 meV left. The size correction (after Kumagai and Oba) uses a static permittivity of 7.3 to 14.3 by axis. Of two sites it is on the one that is lowest at a charge of −1, by 0.03 eV in PBEsol. Its other charges were started only there, and on another site its levels may differ.", "The remaining notes are on the crystal's structure and ground state.", "Ho is calculated as trivalent, with its 4f electrons held in the core, so their moment and levels are left out. Its PAW file is pslibrary's, regenerated with an added f projector that was set by agreement with VASP.", "The gap in r²SCAN+rVV10 is typically 20 to 30% too narrow, by our tests.", "With spin–orbit coupling a gap in r²SCAN+rVV10 is usually too narrow, so it needn't be nearer the real one than the gap without.", "The ground state's values with spin–orbit coupling are our DFT code's without it, plus the changes that VASP finds in r²SCAN, since our DFT code can't add it with our PAW files that hold 4f electrons in the core."], "caution": "Some of these results are doubtful; see the notes after them.", "values": {"host_band_gap_eV": 2.19, "stable_charges": [1, -1], "transition_levels": [{"charges": "+1/-1", "above_valence_band_eV": 0.41, "below_conduction_band_eV": 1.78}]}, "structure": {"cell": {"a": 4.476, "b": 16.729, "c": 11.731}, "sites": [["Cs", "4c", 0, 0.2512, 0.25], ["Ho", "4a", 0, 0, 0], ["Cd", "4c", 0, 0.5414, 0.25], ["Te", "4c", 0, 0.936, 0.25], ["Te", "8f", 0, 0.3758, 0.5442]], "relaxed_in": "r²SCAN+rVV10", "starting_structure": "a measured one from the Crystallography Open Database"}, "ground_state": {"method": "r²SCAN+rVV10", "program": "our DFT code", "energy_above_hull_meV_per_atom": 0, "magnetic_order_without_4f_moments": "none"}, "notes_on_the_results": {"notes": ["VASP then ran HSE06 on four of the defect's structures and on the perfect cell, with the atoms held. Those are the states that were stable in r²SCAN or might become so, and the hybrid hasn't tested any other charge. The valence-band top is the perfect cell's highest level, moved by r²SCAN's step from its k-point to the true top, and the gap of 2.2 eV is HSE06's by our DFT code. These values leave out spin–orbit coupling, which narrows the ground state's gap by 0.25 eV. The 4f electrons of Ho are held in the core, so any band edge, level or trapping that they would bring is left out.", "As the Fermi level rises through the gap, the defect's charge goes from +1 to −1. (+1/−1) lies 0.41 eV above the valence-band top and 1.78 eV below the conduction-band bottom. It takes more than one electron at once (negative U), and there the charge 0 lies 0.37 eV higher by a hydrogen-like estimate.", "Counting from the valence-band top, the study from r²SCAN+rVV10's energies, in the same gap, has (+1/−1) at 0.29 eV.", "At a charge of −1, it has 2 Ho at 2.12 Å and 1 Cd at 2.19 Å, where Te had 1 Cd at 2.78 Å and 2 Ho at 3.10 Å, and lies 1.0 Å off the site. At a charge of +1, it has 1 Te at 2.17 Å, 2 Ho at 2.29 Å and 1 Cd at 2.37 Å, where Te had 1 Cd at 2.78 Å and 2 Ho at 3.10 Å, and lies 2.0 Å off the site.", "At a charge of +1 it has moved so far that it is really an interstitial beside a vacancy. Only the nearest neighbours are listed, so longer bonds may be left out.", "The remaining notes are on the crystal's structure and ground state.", "The ground state's band edges weren't searched for again with spin–orbit coupling, so its gap with that may be too wide."], "on_the_method": {"known_error": "Only two deep acceptors' levels were checked, which were 0.06 and 0.13 eV deeper than measured."}}, "run_times": {"this_property": ["Our DFT code, r²SCAN single point, 2 runs (12 atoms): 14 s (24 k-points) and 29 s (120 k-points) on 4 vCPUs (Intel Xeon).", "Our DFT code, r²SCAN single point with band energies (12 atoms, 24 k-points, bands at 48 k-points): 6 s on 16 vCPUs (AMD EPYC).", "Our DFT code, r²SCAN single point with band energies, 2 runs (12 atoms): 20 s (24 k-points, bands at 8 k-points) and 31 s (81 k-points, bands at 4 k-points) on 4 vCPUs (Intel Xeon).", "Our DFT code, HSE06 single point with band energies (12 atoms, 24 k-points, bands at 1 k-point): 2.5 min on 16 vCPUs (AMD EPYC).", "Our DFT code, r²SCAN DFPT Γ-point phonons, permittivity and Born charges with their ground state (12 atoms, 48 k-points, 256-point k-mesh for the field's response in a reduced basis): 9.7 min on 16 vCPUs (AMD EPYC).", "pydefect, finite-size charge corrections, 16 runs: 2 to 4 s each on 4 vCPUs, summing to 39 s.", "Its runs, timed or not, include those on the perfect crystal, and the semilocal search for the defect's structures."]}}